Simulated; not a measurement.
{"formula": "Sb2Te3", "space_group": "R-3m", "property": "a calculation that gave no result", "of": {"calculation": "a search for hops corrected by DFT", "settings": {"ion": "Te", "by": "interstitial", "charge": 0, "directions": 1}}, "method": {"name": "a search for hops corrected by DFT, for the crystal as relaxed in r²SCAN+rVV10", "program": "UPET 0.3.1, and the DFT code"}, "notes": ["The remaining notes are on the crystal's structure and ground state.", "The ground state's two gaps alone don't show whether spin–orbit coupling has inverted the bands.", "Without spin–orbit coupling, a narrow gap in r²SCAN+rVV10 of a compound of Sb, Te, Hg or Tl can be too wide as well as too narrow.", "With spin–orbit coupling a gap in r²SCAN+rVV10 is usually too narrow, unless the bands are inverted, so it needn't be nearer the real one than the gap without."], "caution": "The crystal's structure or ground state is in some doubt; see the notes after the results.", "structure": {"cell": {"a": 4.284, "c": 31}, "sites": [["Sb", "6c", 0, 0, 0.3971], ["Te", "3a", 0, 0, 0], ["Te", "6c", 0, 0, 0.2148]], "relaxed_in": "r²SCAN+rVV10", "starting_structure": "a measured one from the Crystallography Open Database"}, "ground_state": {"method": "r²SCAN+rVV10", "program": "dft", "energy_above_hull_meV_per_atom": 0, "magnetic_order": "none"}, "notes_on_the_results": {"notes": ["No barrier is given for interstitial Te in a neutral cell, since one candidate hop's saddle wasn't reached or wasn't sought, and the learned potential's rough energy halfway along it leaves open that this hop gives a lower path. The search ran in the learned potential PET-MAD, in a supercell of 80 atoms that repeats every 14.3 Å, with the crystal's lattice held. The supercell is neutral, but its interstitial may pass charge to the crystal's bands, and a real one may be charged. As the potential relaxes it, without DFT, the interstitial can rest in several forms. Form A is a pair of Te atoms 2.70 Å apart that share one Te2 site. Form B, which is 0.32 eV higher, is at (0.33, 0.67, 0.17), with 2 Sb at 3.46 Å and 6 Te at 3.05 Å. Form C, which is 0.63 eV higher, is at (0.67, 0.33, 0.18), with 2 Te at 2.61 to 3.05 Å. Form D, which is 0.61 eV higher, is at (0.25, 0.09, 0.17), with 4 Sb at 3.95 to 4.28 Å, 2 Te at 2.68 to 2.80 Å and 4 more Te at 3.33 to 3.87 Å. Energies are counted from the interstitial's lowest form, and the potential's values, with the same correction for the cell's size, are in brackets. Those, and the lengths of the hops, come from structures that the potential relaxed and DFT didn't. The interstitial's hops calculated in r²SCAN+rVV10 are one from form A to form A, in which 2 atoms move together, by 0.89 and 0.89 Å, with its saddle at 0.08 eV (0.09); one from form A to form A, in which 3 atoms move together, by 1.30, 1.18 and 1.18 Å, at 0.17 eV (0.16). The potential's own energies, on structures that it relaxed and DFT didn't, give 0.16 eV. Taken as they stand, DFT's give a path along a, or along a like direction in a separate row at 0.17 eV, which includes 0.00 eV for the cell's size, from structures that the potential relaxed and DFT didn't. That figure fails a check, so it may be far off, and doesn't count as a value. For such a defect a potential can be much farther from DFT than for a simple ion in a salt. In the supercell the potential has 0.16 eV for the saddle that limits its own easiest path, and on the same structures, with no atom moved, a second potential, PET-OMat, has 0.15 eV.", "The remaining notes are on the crystal's structure and ground state.", "Learned potentials relaxed some other structures of this formula and put them higher, and DFT didn't calculate them, so one may still be lower."]}, "run_times": {"this_calculation": ["The learned potential PET-MAD, relaxations and nudged elastic bands for an interstitial's hops (81 atoms, at least 3 paths, minima and saddles relaxed again with 321 atoms): 1.8 min on 16 vCPUs (Intel Xeon).", "The learned potential PET-MAD, finite-difference Hessian to precondition DFT's steps, 3 runs (81 atoms): 67 to 68 s each on 4 vCPUs (AMD EPYC), summing to 3.4 min.", "r²SCAN+rVV10 single point, 6 runs (81 atoms, 4 k-points, spin-polarised): 7.0 to 9.3 min each on 16 vCPUs (AMD EPYC), summing to 50 min.", "Together these used 14 vCPU-hours."]}}